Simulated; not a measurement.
{"formula": "BaCoSiO4", "space_group": "P6_3", "property": "Bader charges", "method": {"name": "r²SCAN+U (U = 2.3 eV on Co), with Bader's analysis of the density", "program": "our DFT code", "known_error": "In our tests on over 100 crystals, our DFT code's and VASP's mean charges of an element differed by 0.01 e in the median, and by about 0.3 e at most, in perchlorates, where our DFT code's match a calculation with all the electrons."}, "notes": ["A Bader charge is not an oxidation state: in a salt it's usually smaller, and in an alloy it also counts how the atoms share the space.", "Our own script averages the atoms' charges, and gives any maximum of the density on a bond between two like atoms of a non-metal or metalloid to those atoms.", "The remaining notes are on the crystal's structure and ground state.", "In our tests on oxides, the gap in r²SCAN with a U missed measured ones by 0.5 eV on average, and was about as often too wide as too narrow.", "r²SCAN+U can choose the wrong magnetic order, or give one to a crystal that really has none."], "caution": "The crystal's structure or ground state is in some doubt; see the notes after the results.", "values": {"mean_charges_e": {"Ba": 1.65, "Co": 1.35, "Si": 3.3, "O": -1.58}, "mean_basin_volumes_Å3": {"Ba": 24.9, "Co": 11.6, "Si": 2.8, "O": 16.3}}, "structure": {"cell": {"a": 9.136, "c": 8.683}, "sites": [["Ba", "2a", 0, 0, 0], ["Ba", "2b", "1/3", "2/3", 0.0322], ["Ba", "2b", "1/3", "2/3", 0.538], ["Co", "6c", 0.0132, 0.3279, 0.2219], ["Si", "6c", 0.013, 0.3414, 0.8245], ["O", "6c", 0.0729, 0.3468, 1.0028], ["O", "6c", 0.0852, 0.2367, 0.7289], ["O", "6c", 0.0951, 0.5371, 0.7673], ["O", "6c", 0.1929, 0.7592, 0.3119]], "relaxed_in": "r²SCAN+U (U = 2.3 eV on Co)", "starting_structure": "a calculated one from the Materials Project"}, "ground_state": {"method": "r²SCAN+U", "program": "our DFT code", "energy_above_hull_meV_per_atom": 17, "magnetic_order": "antiferromagnetic", "kind_of_order_is_decided_in_this_method": false}, "notes_on_the_results": {"notes": ["The remaining notes are on the crystal's structure and ground state.", "The magnetic order is undecided, since the lowest states are too close to rank with confidence."]}, "run_times": {"this_property": ["Our DFT code, r²SCAN+U single point with Bader charges (42 atoms, 80 k-points, spin-polarised): 5.2 min on 16 vCPUs (AMD EPYC)."]}}